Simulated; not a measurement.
{"formula": "Sr2Fe2F10·H2O", "space_group": "Cmce", "property": "orbital make-up of the electronic states", "method": {"name": "r²SCAN+U (U = 2.5 eV on Fe), with Löwdin's projections of the states", "program": "our DFT code", "known_error": "In our tests on eleven compounds of Cr to Ni, VASP's U, which acts on other orbitals than our DFT code's, gave the d states 1 to 9 points more of the valence edge, in one made the lowest empty state another band's, and moved the d states' centre up by up to 0.4 eV and the anion's p down by up to 0.6 in the five where those were compared, while another choice of orbitals often changes a share by 10 to 60% of itself."}, "notes": ["Our DFT code projects the states on free atoms' orbitals, made orthogonal by Löwdin's method, and our own script averages over energy, so counts and shares are approximate.", "A shell's centre is the mean energy of the middle 80% of its filled states, over all its element's atoms, and its marks are the means around their 10% and 90% points. Its count includes its share of the bonds, so a formally empty shell has one too.", "What a shell has below the lowest energy that is counted, as in the 2s bands of N, O and F, is left out, so its count can be short.", "Energies are from the valence-band top, and states are counted down to −12 eV. A shell may have gaps between its marks, so its centre is a mean and needn't be a level. Weight in a distant band can pull a mark far out, and the centre too.", "The U lowers the filled states of the shell that it acts on and raises the empty ones, so these figures depend on its size.", "The shares of the highest filled and the lowest empty state are means over any states that are degenerate with them. Those within 0.3 eV can differ, since a flatter band nearby can outweigh that state.", "The rest of the states lies in shells that aren't named, such as most elements' outer s, or in no orbital, as between the atoms. Most metals' empty p shells aren't projected on, so their neighbours' counts and shares take in part of that weight.", "The empty d shell of Sr is projected on for the shares, and not for the counts.", "The d shell of Sr is wide enough to take in part of the neighbours' states, so its weight in the filled states can be too high.", "The remaining notes are on the crystal's structure and ground state.", "In our tests on five chlorides and bromides, the gap in r²SCAN with a U was up to 1.5 eV too narrow. We have tested no fluoride, whose gap may be several eV too narrow.", "r²SCAN+U can choose the wrong magnetic order, or give one to a crystal that really has none."], "caution": "The crystal's structure or ground state is in some doubt; see the notes after the results.", "structure": {"cell": {"a": 7.859, "b": 19.789, "c": 10.789}, "sites": [["Sr", "8e", 0.25, 0.2202, 0.25], ["Sr", "8f", 0, 0.1195, 0.5466], ["Fe", "8e", 0.25, 0.0342, 0.25], ["Fe", "8f", 0, 0.1822, 0.9369], ["O", "8f", 0, 0.0824, 0.9545], ["H", "16g", 0.1024, 0.0588, 0.9246], ["F", "8f", 0, 0.029, 0.212], ["F", "8f", 0, 0.18, 0.7536], ["F", "8f", 0, 0.1992, 0.1129], ["F", "8f", 0, 0.2189, 0.3986], ["F", "16g", 0.2001, 0.1055, 0.3649], ["F", "16g", 0.2112, 0.0342, 0.6248], ["F", "16g", 0.2416, 0.1885, 0.9218]], "relaxed_in": "r²SCAN+U (U = 2.5 eV on Fe)", "starting_structure": "a measured one from the Crystallography Open Database"}, "values": {"filled_shells": {"Fe 3d": {"electrons_per_atom": 5.5, "centre_eV": -5.08, "lower_mark_eV": -6.3, "upper_mark_eV": -1.2}, "O 2p": {"electrons_per_atom": 5.1, "centre_eV": -3.32, "lower_mark_eV": -6.9, "upper_mark_eV": -0.4}, "H 1s": {"electrons_per_atom": 0.3, "centre_eV": -6.37, "lower_mark_eV": -7.0, "upper_mark_eV": -3.7}, "F 2p": {"electrons_per_atom": 5.7, "centre_eV": -2.08, "lower_mark_eV": -3.8, "upper_mark_eV": -1.0}}, "shares_within_0.3_eV_of_the_valence_band_top_percent": {"F 2p": 61, "Fe 3d": 23, "O 2p": 13, "Sr 4d": 1, "the rest": 2}, "shares_within_0.3_eV_of_the_conduction_band_bottom_percent": {"Fe 3d": 92, "F 2p": 7}, "shares_of_the_highest_filled_state_percent": {"F 2p": 64, "Fe 3d": 23, "O 2p": 11, "the rest": 2}, "shares_of_the_lowest_empty_state_percent": {"Fe 3d": 93, "F 2p": 6}}, "ground_state": {"method": "r²SCAN+U", "program": "our DFT code", "energy_above_hull_meV_per_atom": 0, "magnetic_order": "antiferromagnetic", "kind_of_order_is_decided_in_this_method": false}, "notes_on_the_results": {"notes": ["The remaining notes are on the crystal's structure and ground state.", "The magnetic order is undecided, since the lowest states are too close to rank with confidence."]}, "run_times": {"this_property": ["Our DFT code, r²SCAN+U single point with density of states, 2 runs (68 atoms, 48 k-points, 384-point k-mesh for the density of states, spin-polarised): 17 to 49 min each on 16 vCPUs.", "Of these, the runs added for the analysis of the shells (methods run: r²SCAN+U) used 4.4 vCPU-hours.", "Of these, the runs added for the analysis of the band edges (methods run: r²SCAN+U) used 13 vCPU-hours.", "A calculation may also rest on runs that weren't added for it."]}}